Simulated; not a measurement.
{"formula": "Mg2ZrCo", "space_group": "P4mm", "property": "optical response and colour of a metal", "method": {"name": "r²SCAN", "program": "dft", "known_error": "In our tests on 21 metals, its reflectance near 633 nm missed the measured one by 4 percentage points in the median, but by 19 to 28 in copper, TiN and AuAl₂, and in an earlier test by 38 in VN."}, "notes": ["The spectrum is that of independent particles, without local fields or spin–orbit coupling. The free electrons' damping isn't calculated, but taken as 0.1 eV. The transitions between bands are smeared by 0.1 eV, and their lifetimes, which would smooth peaks and dips, are left out.", "A reflectance is a flat surface's at normal incidence, and the colour is that of its mirror reflection in daylight. They and ε are means over polarisations. The film is free-standing and has that mean ε, and the sunlight is AM1.5G. The sphere is far smaller than the wavelength, and a value for a range is a mean over photon energy. The dip is the lowest clear local minimum from 390 to 750 nm, and its place is only rough.", "These are the figures of the magnetic order that is given, and can change much with that order. The plasma energy and colour can be far off if the moments are false. Its magnetic order, with its orbitals, has less symmetry than the structure, and so adds to any difference between polarisations. Domains, or warmth, would average that part out.", "The lowest plasmon is taken as the first energy at which ε₁ rises through zero with an ε₂ under 2, or under 5 if that zero is sharp. The strongest peak of energy loss can lie far higher. Over 8 eV ε₁ often grazes zero, so the plasmon can be many eV wide, and another zero could have counted. Its energy hasn't been tested against measurement.", "The remaining notes are on the crystal's structure and ground state.", "r²SCAN puts the magnetic metals Cr, Fe and Co too low in energy beside many of their compounds, so one that has been made can seem unstable, most of all where that element is among its competing phases.", "r²SCAN can give a metal moments that are too large, or that the real one lacks, and can choose the wrong order."], "caution": "The crystal's structure or ground state is in some doubt; see the notes after the results.", "values": {"unscreened_plasma_energy_of_free_electrons_eV": 3.62, "polarisation_of_plasmon_and_onset": "across c", "lowest_plasmon_eV": 13.01, "interband_onset_eV": null, "reflectance_percent": {"450 nm": 55, "550 nm": 51, "633 nm": 54, "650 nm": 54}, "permittivity_at_633_nm": {"ε1": 0.47, "ε2": 21}, "dip_in_reflectance": {"wavelength_nm": 550, "reflectance_percent": 51}, "interband_ε2": {"0.5 eV": 48, "0.75 eV": 43, "1 eV": 26, "1.25 eV": 24, "1.5 eV": 24, "2 eV": 20, "3 eV": 16, "5 eV": 6.0}, "colour_CIELAB": {"L*": 77, "a*": 2, "b*": -3, "C*": 3}, "sunlight_absorbed_by_an_opaque_piece_percent": 43, "daylight_through_a_10_nm_film_percent": 23, "width_of_hyperbolic_range_eV": null, "absorption_of_a_small_sphere_in_water_um2_per_um3": {"400 to 700 nm": 14, "700 to 1350 nm": 5.6}, "mean_interband_ε2_from_800_to_2500_nm": 32}, "structure": {"cell": {"a": 3.136, "c": 7.814}, "sites": [["Mg", "1a", 0, 0, 0], ["Mg", "1b", 0.5, 0.5, 0.2903], ["Zr", "1a", 0, 0, 0.6025], ["Co", "1b", 0.5, 0.5, 0.7935]], "relaxed_in": "r²SCAN", "starting_structure": "a calculated one from the Alexandria database"}, "ground_state": {"method": "r²SCAN", "program": "dft", "energy_above_hull_meV_per_atom": 105, "magnetic_order": "antiferromagnetic"}, "notes_on_the_results": {"notes": ["The free electrons' plasma energy is 3.62 eV (4.0 across c and 2.7 along c). The plasmon is given for light polarised across c, where the crystal conducts best. That polarisation's ε₁ first rises through zero at 1.43 eV, but with an ε₂ of 22 that is too damped to count as a plasmon. The lowest zero that is sharp, or has little loss, is the plasmon at 13.01 eV.", "For light polarised across c, the ε₂ of the transitions between bands is already over 1 at 0.3 eV, the lowest energy that is looked at, so no onset is given. A clear window, in which it stays under 1 just above the plasmon, is looked for only where the plasmon lies under 5 eV.", "At 633 nm, by axis, ε is −0.29 + 17i across c and 2.0 + 29i along c. Depending on the polarisation, the reflectance runs from 49 to 58%, a contrast of 9 points.", "The absorption of a small sphere of it in water has no strong, clear peak between 0.5 and 5 eV, but rises to 79 μm² per μm³ by 5 eV. The sphere's plasmon needs ε₁ near −3.5 and a small ε₂.", "From 0.41 eV to 2.66 eV, ε₁ is negative for one polarisation and positive for another, and that is the widest of several such stretches. But to count as hyperbolic it has to be larger in size than ε₂ in both, and no such range is 0.05 eV wide. Within that stretch it comes nearest at 1.11 eV, where ε is −6.5 + 22i across c and 12 + 30i along c.", "The order of its spins splits polarisations that the structure makes alike, so its contrast between polarisations and any hyperbolic range may owe something to that order, and aren't given as values.", "The remaining notes are on the crystal's structure and ground state.", "In its magnetic order, a distortion strains the crystal by up to 0.7%, which is averaged out in the structure that is given."]}, "run_times": {"this_property": ["r²SCAN single point with independent-particle optics (8 atoms, 2,048 k-points, 115 bands, k·p interpolation between the k-points, spin-polarised): 3.2 min on 16 vCPUs (AMD EPYC)."]}}